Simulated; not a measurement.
{"formula": "IrCuAl2", "space_group": "Cmme", "property": "Seebeck coefficient against doping and temperature", "of": {"carriers": "electrons"}, "method": {"name": "Boltzmann equation at a constant relaxation time, on HSE06's bands with spin–orbit coupling, as our own script fitted them to its levels and r²SCAN's", "program": "The DFT code and BoltzTraP2 26.3.1", "known_error": "In our tests on five undoped semimetals at 300 K, it had the wrong sign in two, and missed the measured coefficients by 8 to 79 μV/K, while it gave another, Fe₂VAl, a false gap of about 1 eV. In later tests with the DFT code on ScAs and WSi₂, whose bands overlap by over 1 eV, it had the right signs, and missed their small coefficients by up to 7 μV/K. Our only test on a doped crystal whose bands overlap by over 0.1 eV in r²SCAN was Cu₃SbSe₄, which is really a semiconductor, and there it missed measured coefficients by up to 370 μV/K."}, "notes": ["Each mass is that of one parabolic band with as many electrons and the same conductivity or Seebeck coefficient. Those are of the electrons alone, and count the undoped crystal's own among them.", "The values without an axis are for grains of all orientations side by side.", "While one sign of carrier conducts, the coefficient depends on how the relaxation time changes with energy, and not on its length. The second set of values has scattering in proportion to the density of states, which in doped crystals missed measurements by more, nearly always falling short, and sometimes had the wrong sign. Among undoped semimetals it had the measured sign in CoSi, NbP, NbAs, TaAs and ScAs, but on r²SCAN's bands not in Fe₂VAl.", "Doping only moves the Fermi level in the static crystal's bands, which is crude at 10²¹ per cm³. Phonon drag and polarons are left out, and whether the crystal can be so doped or so heated isn't calculated."], "caution": "Some of these results are doubtful; see the notes after them.", "values": {"seebeck_coefficient_microvolt_per_K": null}, "structure": {"cell": {"a": 5.071, "b": 8.055, "c": 5.204}, "sites": [["Ir", "4g", 0, 0.25, 0.3195], ["Cu", "4a", 0.25, 0, 0], ["Al", "4b", 0.25, 0, 0.5], ["Al", "4g", 0, 0.25, 0.8279]], "relaxed_in": "r²SCAN", "starting_structure": "a calculated one from the Materials Project"}, "ground_state": {"method": "r²SCAN", "program": "dft", "energy_above_hull_meV_per_atom": 0, "magnetic_order": "none"}, "notes_on_the_results": {"notes": ["The fit to HSE06's levels misses by more than our check allows. The interpolation misses further points by about 12 meV, which is more than our check allows. So the figures are only a guide, and aren't counted as this crystal's values.", "The bands are r²SCAN's, corrected by a fit to HSE06's own levels at 100 k-points. Near the edges the fit misses a point that is left out of it by about 108 meV, on average.", "The bands have an overlap of 1.29 eV, against an overlap of 1.10 eV in r²SCAN with spin–orbit coupling. A narrow gap or an overlap can change much with the method, and these results with it. HSE06 was made self-consistent on a thin k-mesh, which can widen a narrow gap by about 0.05 eV.", "Within 0.3 eV of their bottom, the conduction bands have minima at the zone-boundary point k = (0, 1, 0.5) (one valley). Here k is in the reciprocal axes of the conventional cell. Valleys with a barrier of under 15 meV between them count as one.", "BoltzTraP2 interpolated the bands from 726 k-points that symmetry leaves distinct, and misses further points in and around the overlap by about 12 meV.", "If the real crystal has a gap, even HSE06 may leave it too narrow or closed, since the structure was relaxed without one, which can move the bonds that set it.", "The undoped crystal's own electrons and holes change the coefficient by 10 μV/K or more up to 10²¹ per cm³ at 300 K, up to 10²¹ at 600 K and up to 10²¹ at 900 K, and the second set's often at heavier doping and lower temperature too. Those values hang on the overlap, and on giving electrons and holes the same relaxation time.", "The undoped values hang on the overlap, and the coefficient above all on the assumption that electrons and holes have the same relaxation time. At 300, 600 and 900 K the two sets disagree even in its sign, so the bands alone don't settle it.", "The highest power factor is sought among the dopings of 10¹⁷ to 10²¹ per cm³ that give the coefficient the carriers' own sign, and leave the Fermi level within 0.5 eV of the overlap. At 900 K it is still rising at one of those limits. At 300, 600 and 900 K its coefficient is under 100 μV/K in size, so the carriers' own conduction of heat would leave a poor thermoelectric."]}, "run_times": {"this_property": ["r²SCAN+SOC single point with band energies, 10 runs (8 atoms, 480 k-points): from 15 s (bands at 76 k-points) to 25 s (bands at 15 k-points) on 16 vCPUs, summing to 3.4 min.", "Gaussian-process model of a hybrid's correction to the bands, 5 runs: 1 to 2 s each on 4 vCPUs (Intel Xeon), summing to 8 s.", "HSE06+SOC single point with band energies, 4 runs (8 atoms, 36 k-points, light settings): from 3.5 min (bands at 20 k-points) to 5.0 min (bands at 28 k-points) on 16 vCPUs (AMD EPYC), summing to 18 min.", "BoltzTraP2, band interpolation and Boltzmann transport (8 atoms, 8 bands, 726 irreducible k-points): 39 s on 4 vCPUs (Intel Xeon).", "BoltzTraP2, band interpolation and search for valleys (8 atoms, 8 bands, 726 irreducible k-points): 31 s on 4 vCPUs (Intel Xeon).", "Together these used 5.7 vCPU-hours."]}}